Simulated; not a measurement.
{"formula": "EuNi12B6", "space_group": "R-3m", "property": "altermagnetism and spin splitting", "method": {"name": "r²SCAN", "program": "dft", "known_error": "Its classing of a given order agreed with a second analysis for all 137 antiferromagnets in our tests, so it is as sure as the calculated order and structure."}, "notes": ["These values belong to the calculated collinear order, which may well not be the real one, and another order would have others.", "The remaining notes are on the crystal's structure and ground state.", "r²SCAN puts Eu's filled 4f levels too high, which narrows the gap of a compound of divalent Eu or closes it, and its volume can be 5% too small. It also binds trivalent Eu too weakly, by about 0.6 eV for each Eu atom beyond its usual error, in our test against measurement.", "r²SCAN can choose the wrong magnetic order in a metal."], "caution": "The crystal's structure or ground state is in some doubt; see the notes after the results.", "values": {"is_altermagnet": false, "largest_spin_moment_within_a_sphere_μB": 6.67}, "structure": {"cell": {"a": 9.476, "c": 7.351}, "sites": [["Eu", "3a", 0, 0, 0], ["Ni", "18g", 0.3684, 0, 0.5], ["Ni", "18h", 0.0902, 0.9098, 0.3685], ["B", "18h", 0.1428, 0.8572, 0.624]], "relaxed_in": "r²SCAN", "starting_structure": "a measured one from the Crystallography Open Database"}, "ground_state": {"method": "r²SCAN", "program": "dft", "energy_above_hull_meV_per_atom": 0, "magnetic_order": "antiferromagnetic", "kind_of_order_is_decided_in_this_method": false}, "notes_on_the_results": {"notes": ["In the calculated order, spins are opposed in all of the Eu–Eu pairs at 5.99 Å and in 1/4 at 7.35 Å. The real crystal's pattern can be another.", "It isn't an altermagnet, since a translation takes one spin's atoms to the other's, which makes the two spins' bands the same at every k-point. None of the orders that were searched is one.", "The remaining notes are on the crystal's structure and ground state.", "Learned potentials relaxed some other structures of this formula and put them higher, and DFT didn't calculate them, so one may still be lower.", "The magnetic order is undecided, since the lowest states are too close to rank with confidence."]}}